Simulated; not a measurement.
{"series": "Core levels after adsorption of the compounds M(NMe2)4 on amorphous SiO₂ with 4.1 OH per nm²", "what_changes": "the central atom M", "about": "These values are gathered from the members' own records, and the series may have further members that aren't given here. A pair of members is compared in the methods that have both. The methods disagree on it if two put it in opposite orders, each by more than any stated margin, and it's otherwise too close to tell if one is within that margin. Signs are counted likewise. A percentage is null where the mean size is within the margin. Agreement between methods doesn't show that they're right.", "quantities": [{"quantity": "shift of the named atom's line from the free molecule's, in eV", "methods_and_checks": ["Plane-wave PAW DFT in VASP 6.6.1, as the difference of total energies with and without a core hole, corrected on a surface for the hole's periodic images. Each functional takes the same structure, which r²SCAN+rVV10 in our DFT code relaxed, mostly from a learned potential's proposal. Each element's binding energies are tied to one measured line, so the functionals' agreement on their size shows little, and it's their changes between members that test them. The runs have a frozen core, and on our test molecules r²SCAN's 2p shifts of Al, Si, P and S were on average 6 to 7% larger than all-electron PySCF's, by up to 0.6 eV, and some metals' were off by as large a share or more. A small shift whose initial- and final-state parts nearly cancel can be off by a larger one. A member with unlike atoms of an element gives the sort that its note names. Unless the quantity names an element, that atom can be of another element from one member to the next, as the one that binds comes first. Outside metals each face has its own zero, its vacuum level, so a change of binding energy between faces includes that of their potentials, and spectra wouldn't show it as it stands. Members can differ in their site and coverage, and their own records have the known errors."], "members": [{"member": "Zr(NMe2)4", "note": "3d5/2 of Zr in Zr(NMe2)4 (which has no bond to the surface), bonded to 4 N; counted from free Zr(NMe2)4's Zr bonded to 4 N; its sort is unchecked against measurements", "r²SCAN": 0.71, "HSE06": 0.72, "PBEsol": 0.68}, {"member": "Mo(NMe2)4", "note": "3d5/2 of Mo in Mo(NMe2)4 (which has no bond to the surface), bonded to 4 N; counted from free Mo(NMe2)4's Mo bonded to 4 N; its sort is unchecked against measurements", "r²SCAN": 0.68, "HSE06": 0.69, "PBEsol": 0.64}, {"member": "Sn(NMe2)4", "note": "3d5/2 of Sn in Sn(NMe2)4 (which has no bond to the surface), bonded to 4 N; counted from free Sn(NMe2)4's Sn bonded to 4 N; its sort is unchecked against measurements", "r²SCAN": 0.92, "HSE06": 0.93, "PBEsol": 0.87}], "agreement": {"margin": 0.1, "all methods": {"on_each_member's_sign": {"agree": 3, "disagree": 0}, "on_each_pair's_order": {"agree": 2, "disagree": 0, "too_close_to_tell": 1}}, "HSE06 against r²SCAN": {"on_each_member's_sign": {"agree": 3, "disagree": 0}, "on_each_pair's_order": {"agree": 2, "disagree": 0, "too_close_to_tell": 1}, "mean_difference": 0.01, "mean_absolute_difference_as_percent_of_the_mean_size": 1.3, "mean_absolute_difference_in_changes_between_members_as_percent_of_their_mean_size": 0.0}, "PBEsol against r²SCAN": {"on_each_member's_sign": {"agree": 3, "disagree": 0}, "on_each_pair's_order": {"agree": 2, "disagree": 0, "too_close_to_tell": 1}, "mean_difference": -0.04, "mean_absolute_difference_as_percent_of_the_mean_size": 5.2, "mean_absolute_difference_in_changes_between_members_as_percent_of_their_mean_size": 8.3}}}, {"quantity": "N 1s binding energy from the clean face's vacuum level, in eV", "methods_and_checks": ["Plane-wave PAW DFT in VASP 6.6.1, as the difference of total energies with and without a core hole, corrected on a surface for the hole's periodic images. Each functional takes the same structure, which r²SCAN+rVV10 in our DFT code relaxed, mostly from a learned potential's proposal. Each element's binding energies are tied to one measured line, so the functionals' agreement on their size shows little, and it's their changes between members that test them. The runs have a frozen core, and on our test molecules r²SCAN's 2p shifts of Al, Si, P and S were on average 6 to 7% larger than all-electron PySCF's, by up to 0.6 eV, and some metals' were off by as large a share or more. A small shift whose initial- and final-state parts nearly cancel can be off by a larger one. A member with unlike atoms of an element gives the sort that its note names. Unless the quantity names an element, that atom can be of another element from one member to the next, as the one that binds comes first. Outside metals each face has its own zero, its vacuum level, so a change of binding energy between faces includes that of their potentials, and spectra wouldn't show it as it stands. Members can differ in their site and coverage, and their own records have the known errors."], "members": [{"member": "Zr(NMe2)4", "note": "1s of N in Zr(NMe2)4 (which has no bond to the surface), bonded to 2 C and Zr; its sort is unchecked against measurements", "r²SCAN": 403.46, "HSE06": 403.51, "PBEsol": 403.6}, {"member": "Mo(NMe2)4", "note": "1s of N in Mo(NMe2)4 (which has no bond to the surface), bonded to 2 C and Mo; its sort is unchecked against measurements", "r²SCAN": 403.65, "HSE06": 403.69, "PBEsol": 403.81}, {"member": "Sn(NMe2)4", "note": "1s of N in Sn(NMe2)4 (which has no bond to the surface), bonded to 2 C and Sn; the mean of 3 at 404.08 and 1 at 404.73 in r²SCAN; its sort is unchecked against measurements", "r²SCAN": 404.24, "HSE06": 404.32, "PBEsol": 404.37}], "agreement": {"margin": 0.1, "all methods": {"on_each_member's_sign": {"agree": 3, "disagree": 0}, "on_each_pair's_order": {"agree": 3, "disagree": 0}}, "HSE06 against r²SCAN": {"on_each_member's_sign": {"agree": 3, "disagree": 0}, "on_each_pair's_order": {"agree": 3, "disagree": 0}, "mean_difference": 0.0567, "mean_absolute_difference_as_percent_of_the_mean_size": 0.0, "mean_absolute_difference_in_changes_between_members_as_percent_of_their_mean_size": 5.1}, "PBEsol against r²SCAN": {"on_each_member's_sign": {"agree": 3, "disagree": 0}, "on_each_pair's_order": {"agree": 3, "disagree": 0}, "mean_difference": 0.143, "mean_absolute_difference_as_percent_of_the_mean_size": 0.0, "mean_absolute_difference_in_changes_between_members_as_percent_of_their_mean_size": 3.8}}}, {"quantity": "C 1s binding energy from the clean face's vacuum level, in eV", "methods_and_checks": ["Plane-wave PAW DFT in VASP 6.6.1, as the difference of total energies with and without a core hole, corrected on a surface for the hole's periodic images. Each functional takes the same structure, which r²SCAN+rVV10 in our DFT code relaxed, mostly from a learned potential's proposal. Each element's binding energies are tied to one measured line, so the functionals' agreement on their size shows little, and it's their changes between members that test them. The runs have a frozen core, and on our test molecules r²SCAN's 2p shifts of Al, Si, P and S were on average 6 to 7% larger than all-electron PySCF's, by up to 0.6 eV, and some metals' were off by as large a share or more. A small shift whose initial- and final-state parts nearly cancel can be off by a larger one. A member with unlike atoms of an element gives the sort that its note names. Unless the quantity names an element, that atom can be of another element from one member to the next, as the one that binds comes first. Outside metals each face has its own zero, its vacuum level, so a change of binding energy between faces includes that of their potentials, and spectra wouldn't show it as it stands. Members can differ in their site and coverage, and their own records have the known errors."], "members": [{"member": "Zr(NMe2)4", "note": "1s of C in Zr(NMe2)4 (which has no bond to the surface), bonded to 3 H and N; its sort is unchecked against measurements", "r²SCAN": 291.15, "HSE06": 291.18, "PBEsol": 291.07}, {"member": "Mo(NMe2)4", "note": "1s of C in Mo(NMe2)4 (which has no bond to the surface), bonded to 3 H and N; its sort is unchecked against measurements", "r²SCAN": 290.87, "HSE06": 290.93, "PBEsol": 290.78}, {"member": "Sn(NMe2)4", "note": "1s of C in Sn(NMe2)4 (which has no bond to the surface), bonded to 3 H and N; its sort is unchecked against measurements", "r²SCAN": 291.55, "HSE06": 291.57, "PBEsol": 291.49}], "agreement": {"margin": 0.1, "all methods": {"on_each_member's_sign": {"agree": 3, "disagree": 0}, "on_each_pair's_order": {"agree": 3, "disagree": 0}}, "HSE06 against r²SCAN": {"on_each_member's_sign": {"agree": 3, "disagree": 0}, "on_each_pair's_order": {"agree": 3, "disagree": 0}, "mean_difference": 0.0367, "mean_absolute_difference_as_percent_of_the_mean_size": 0.0, "mean_absolute_difference_in_changes_between_members_as_percent_of_their_mean_size": 5.9}, "PBEsol against r²SCAN": {"on_each_member's_sign": {"agree": 3, "disagree": 0}, "on_each_pair's_order": {"agree": 3, "disagree": 0}, "mean_difference": -0.0767, "mean_absolute_difference_as_percent_of_the_mean_size": 0.0, "mean_absolute_difference_in_changes_between_members_as_percent_of_their_mean_size": 4.4}}}]}